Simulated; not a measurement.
{"fragment": "SiH2I2", "formula": "SiH2I2", "covered_by": "PF3*, 7 in the cell, or 4.4 a nm²", "face": "PtSi(011)", "about": "Part of a network of reactions for the thermal atomic layer deposition of PtSi on itself. The slab was cut from the crystal at rev-vdW-DF2's lattice (a = 5.657, b = 3.626, c = 5.967 Å), and is 8.2 Å thick, with its lowest 50% of atoms held and Si outermost. In rev-vdW-DF2 it had the lowest surface energy of 37 endings of 9 low-index faces that aren't polar, each in its smallest cell, at chemical potentials midway between those of the film's equilibria with its two neighbouring solids. In rev-vdW-DF2's tests of this slab with Cl, CO and an adatom, a finer k-mesh than the energies' moved an energy of adsorption by up to 0.02 eV (1.4%), and more held layers by 0.11 eV (9.7%), where the percentages are of those energies' mean size.", "method": "Plane-wave PAW DFT in our DFT code. rev-vdW-DF2 made the structures and vibrations, from starts that learned potentials proposed, and r²SCAN+rVV10, optB88-vdW and RPBE are single points on those structures. optB88-vdW is close kin to rev-vdW-DF2, so their agreement shows little. RPBE has no dispersion, so it binds large fragments too weakly, to the slab and to each other. A star marks what is adsorbed. Energies are electronic, with no zero-point energy unless they say so. PET-MAD ran with D3 dispersion. The slab is Pt48Si48, with its lowest 48 atoms held, in a cell of 1.58 nm² by 30 Å, with a dipole correction. Its k-mesh is 2×2 shifted for structures and 2×2 shifted for energies, which are extrapolated from a Gaussian smearing of 0.2 eV. Each energy had a search for lower electronic states. rev-vdW-DF2's also tested for a magnet, and the other methods have spin only where it found one. In a bond or a structure the slab's atoms are marked (s) and the layer's (l), and z is from the slab's highest atom under the layer alone. Atoms count as bonded within 1.22 times the sum of their covalent radii plus 0.1 Å, and hollows of different stacking aren't told apart. Wavenumbers are with the slab held still, so by the reduced mass the stretch of a bond to one of its atoms is too low, by up to about half where that atom is much the lighter. The layer is held still too, so the stretch of a heavy atom's bond to one of its light atoms can be several times too low. The layer's copies are spectators, and whatever the equation names is added to them. Every structure has that same count, which stay whole on the slab but are arranged anew, and its energy is taken against the layer alone, as its own search arranged it, which needn't be the lowest way. What is added can squeeze the spectators into the rest of a small cell, which can cost more than on a wide face at this coverage. Only a metal atom that is added, bare or in a complex, may bond to spectators, and not if one of its ligands is their like. Any other bond to one counts as another species, and so as another step. Whether such a layer would form, or last at a process's temperature, isn't tested here.", "the_layer_alone_in_rev-vdW-DF2": {"copies_by_their_bonds": {"P to 1 Pt": 3, "P to 1 Si": 2, "P to 2 Si": 2}}, "known_errors": ["Against 9 binding energies of H, O and small molecules on Ru, Rh and Ir, derived from measurements, the mean absolute error was 0.33 eV (29% of the mean size) in rev-vdW-DF2, 0.49 (43%) in r²SCAN+rVV10, 0.33 (29%) in optB88-vdW and 0.29 (25%) in RPBE. In rev-vdW-DF2, all of them were too strong. RPBE's error is mostly that of NH₃ and two alkanes, which it binds too weakly or not at all. In rev-vdW-DF2, 7 differences between them of over 0.2 eV (0.61 on average) were 25% off, and 100% had the right sign. So rev-vdW-DF2 missed our pass mark (0.2 eV and 25%, with differences under 50% off and 85% right in sign). Trends between faces are barely tested. No measured case had a halogen, a precursor or a large ligand, or was on Mo or a compound.", "That check is of clean faces. Among spectators only two values were checked, water's binding among O on Ru and CO's barrier to burning among O on Rh (with 0.44 of a layer, against the measured 0.5), and the mean absolute error was 0.18 eV (20% of the mean size) in rev-vdW-DF2, 0.33 (37%) in r²SCAN+rVV10, 0.18 (21%) in optB88-vdW and 0.27 (30%) in RPBE. These are too few for a pass.", "A lower arrangement may exist. A fragment that is no step's reactant has seldom had such a start.", "Of 161 random states and tops on covered faces, a search twice as long from another seed found one lower by over 0.1 eV for 29 (18%), by 1.12 eV at most, and only a higher one for 25. It found one for 1 of the 2 that had none.", "In 14 random cases with no spin in the narrower cells, VASP's r²SCAN+rVV10 gave the saddles' heights over their two ends within 0.008 eV of this program's on average (1.0% of their mean size), and 0.04 eV at worst."], "search": "The learned potential PET-MAD relaxed 56 starts, and then 48 changes to the lowest. The starts brought the free molecule down onto the layer or into a hole in it, or took its poses from the clean face, so a lower form may lie behind a barrier. Some were set aside, as a spectator rose out of contact with the slab (18 starts); a spectator broke up (2 starts). Another learned potential relaxed the lowest again. DFT relaxed 7 of the proposed structures. The given state is from one that was taken from the path of a step.", "reaction": "SiH2I2(g) → SiH2I2*", "its_energy_eV": {"covered": {"rev-vdW-DF2": -0.5, "r²SCAN+rVV10": -0.5, "optB88-vdW": -0.72, "RPBE": 0.49, "range": "1.21 eV, 219% of their mean size (0.22 eV without RPBE)", "signs": "differ, but only by RPBE's"}, "clean": {"rev-vdW-DF2": -0.58, "r²SCAN+rVV10": -0.65, "optB88-vdW": -0.67, "RPBE": 0.29}}, "rise_from_the_clean_face_eV": {"rev-vdW-DF2": 0.07, "r²SCAN+rVV10": 0.15, "optB88-vdW": -0.05, "RPBE": 0.2, "range": "0.25 eV, 213% of their mean size (0.20 eV without RPBE)", "signs": "differ"}, "in_rev-vdW-DF2": {"bonded": "it lies clear of the slab", "bonded_on_the_clean_face": "I to 1 Si", "bonds_to_the_slab_Å": "none, and the nearest contact is 2.92 Å", "own_bonds_Å": {"I1–Si2": 2.45, "Si2–H3": 1.5, "Si2–H4": 1.49, "Si2–I5": 2.46}, "bader_charge_e": 0.04, "bader_charges_e": {"I1": -0.49, "Si2": 2.27, "H3": -0.63, "H4": -0.61, "I5": -0.49}, "work_function_eV": {"the_layer_alone": 4.98, "with_it": 5.22}, "wavenumbers_cm-1": "12 18 23 27 30 73 84 313 373 498 629 748 896 2099 2195", "to_the_nearest_spectators_Å": ["H4–F(l) 2.74", "I5–F(l) 3.59", "I1–F(l) 3.61"], "structure_Å": "I1 0.00 0.00 5.18; Si2 -1.89 -0.76 3.82; H3 -1.73 -0.22 2.44; H4 -1.92 -2.25 3.82; I5 -4.01 0.05 4.76; F(l) -1.33 -4.24 2.04; F(l) -3.41 2.14 1.89; F(l) 1.27 -0.87 1.92"}, "notes": ["SiH2I2* is bound differently on the clean face (I to 1 Si), so the two faces' values are of unlike states."], "run_times": ["a search for a fragment's layers with the learned potential PET-MAD (144 atoms): 4,446 s on 16 vCPUs (AMD EPYC).", "anneals by molecular dynamics, and relaxations with a learned potential, and not DFT (124 atoms): 162 s on one shared H100.", "relaxations with a learned potential, and not DFT, 2 runs (124 to 129 atoms): 2 s each on one shared H100.", "rev-vdW-DF2 relaxation of a slab in our DFT code, 12 runs (124 to 129 atoms): 280 to 900 s each on 16 vCPUs (AMD EPYC, Intel Xeon).", "rev-vdW-DF2 single point on a slab in our DFT code, with a search for lower electronic states, 4 runs (124 to 129 atoms): 41 to 1,807 s each on 16 vCPUs (AMD EPYC, Intel Xeon).", "a search for a fragment's poses with the learned potential PET-MAD (101 atoms): 768 s on 16 vCPUs (AMD EPYC).", "a search for a fragment's poses among spectators with the learned potential PET-MAD (129 atoms): 1,055 s on 16 vCPUs (AMD EPYC).", "r²SCAN+rVV10 single point on a slab in our DFT code, with a search for lower electronic states, 2 runs (124 to 129 atoms): 219 to 625 s each on 16 vCPUs (AMD EPYC, Intel Xeon).", "optB88-vdW single point on a slab in our DFT code, with a search for lower electronic states, 2 runs (124 to 129 atoms): 62 to 68 s each on 16 vCPUs (AMD EPYC).", "RPBE single point on a slab in our DFT code, with a search for lower electronic states, 2 runs (124 to 129 atoms): 43 to 161 s each on 16 vCPUs (AMD EPYC, Intel Xeon).", "rev-vdW-DF2 force constants of an adsorbate by finite differences in our DFT code (129 atoms): 2,422 s on 16 vCPUs (Intel Xeon)."]}